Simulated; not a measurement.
{"formula": "TlCu2TcCl8", "space_group": "P-1", "property": "band gap", "method": {"name": "HSE06, without phonons or spin–orbit coupling", "program": "dft", "known_error": "In our tests on 44 magnetic insulators of 3d metals, HSE06 missed the measured gap, mostly an edge of absorption, by 0.7 eV on average, and was usually too wide."}, "notes": ["Whether the gap is direct is judged in the zone of the magnetic cell, which is twice as large as the crystal's primitive cell and folds its bands.", "Spin–orbit coupling, which is left out, may change this gap.", "The remaining notes are on the crystal's structure and ground state.", "r²SCAN binds monovalent Cu in halides too weakly against divalent Cu and the metal, by 0.3 to 0.5 eV for each Cu atom in our tests against measurement. So it makes the real CuCl, CuBr and CuI unstable, and halides with less Cu too stable.", "r²SCAN+rVV10 can choose the wrong magnetic order, or give one to a crystal that really has none."], "structure": {"cell": {"a": 5.975, "b": 6.436, "c": 8.052, "alpha": 73.9, "beta": 80.59, "gamma": 84.91}, "sites": [["Tl", "1a", 0, 0, 0], ["Cu", "2i", 0.4826, 0.5204, 0.8111], ["Tc", "1g", 0, 0.5, 0.5], ["Cl", "2i", 0.085, 0.5224, 0.7743], ["Cl", "2i", 0.167, 0.8295, 0.3639], ["Cl", "2i", 0.3506, 0.3051, 0.4558], ["Cl", "2i", 0.5147, 0.7679, 0.9614]], "relaxed_in": "r²SCAN+rVV10", "starting_structure": "a calculated one from the Alexandria database"}, "values": {"band_gap_eV": 0.96, "gap_type": "indirect, but nearly direct", "least_direct_gap_eV": 0.98, "band_gap_with_spin_orbit_eV": null}, "ground_state": {"method": "r²SCAN+rVV10", "program": "dft", "energy_above_hull_meV_per_atom": 41, "band_gap_eV": 0.37, "band_gap_with_spin_orbit_eV": 0.37, "magnetic_order": "antiferromagnetic"}, "notes_on_the_results": {"notes": ["HSE06 with spin–orbit coupling isn't set up here for magnets. The change that the coupling makes in r²SCAN+rVV10 would leave a gap of 0.96 eV, but what it does to this partly filled shell there needn't hold in HSE06."]}, "run_times": {"this_property": ["HSE06 single point with band energies, 2 runs (24 atoms, 18 k-points, bands at 6 k-points, spin-polarised): 66 to 81 s each on 32 vCPUs (Intel Xeon).", "PBEsol+U single point, 6 runs (24 atoms, 8 k-points, spin-polarised): 14 to 26 s each on 4 vCPUs (Intel Xeon), summing to 2.1 min.", "PBEsol+U search for the lowest filling of the orbitals (24 atoms, 8 k-points, spin-polarised, light settings): 19 s on 4 vCPUs (Intel Xeon).", "Together these used 88 vCPU-minutes."]}}